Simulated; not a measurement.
{"formula": "InV2O5", "space_group": "Cmcm", "property": "surface energy and work function", "of": {"face": "(0 2 3)", "termination": "O, with O at 0.25 Å, O at 0.41 Å, O at 0.63 Å, In at 0.82 Å and V2O at 1.00 Å beneath it as cut"}, "method": {"name": "r²SCAN on a slab", "program": "dft", "known_error": "In our r²SCAN tests on four faces of Fe and Ni, work functions were 0.25 to 1.0 eV too low, and Fe's mean surface energy matched measurement; other magnets' are untested."}, "notes": ["The slab was started in the crystal's magnetic order, and no other was tried at the face.", "The surface stress is rough: in our test on one face of a metal, it went from 0.8 to 1.9 N/m with the mesh and the thickness.", "The moments are sizes, for each element's outermost atoms, however deep those lie. Each is within a sphere whose radius is about 0.4 of its atom's shortest bond, so a change in that bond at the face changes the value by that alone.", "The cut breaks 9.0 V–O (1.95 to 2.22 Å) and 6.0 In–O (2.08 to 2.40 Å) bonds per nm², for the two new faces together.", "The slab's atoms weren't shaken in DFT, so any distortion that orders the orbitals at the face may have been missed. In our tests with a U on six faces whose ions have a choice of orbitals, shaking lowered two surface energies, by 12 and 23%.", "The slab is bare and stoichiometric. A learned potential (PET-OMat) chose its cut and starting positions, from which r²SCAN relaxed it, with its middle held. A reconstruction may have been missed, and no other thickness was tried.", "The remaining notes are on the crystal's structure and ground state.", "Without a U, r²SCAN can turn an insulating oxide or halide with moments into a metal.", "r²SCAN can give a metal moments that are too large, or that the real one lacks, and can choose the wrong order."], "caution": "Some of these results are doubtful; see the notes after them.", "structure": {"cell": {"a": 3.652, "b": 9.983, "c": 10.599}, "sites": [["In", "4c", 0, 0.188, 0.25], ["V", "8f", 0, 0.1319, 0.5579], ["O", "4c", 0, 0.7875, 0.25], ["O", "8f", 0, 0.0453, 0.107], ["O", "8f", 0, 0.3167, 0.0582]], "relaxed_in": "r²SCAN", "starting_structure": "a calculated one from the Alexandria database", "slab": {"atoms": 64, "thickness_A": 11.5, "surface_cell": {"a": 3.65, "b": 18.44, "gamma": 84.3}}}, "values": {"surface_energy_J_per_m2": 0.84, "work_function_eV": 4.29, "tensile_surface_stress_averaged_over_directions_N_per_m": 1.6, "outer_atoms_move_out_from_slab_middle_A": {"O": -0.06}, "moment_within_spheres_of_topmost_atoms_μB": {"V": 1.33}, "their_moment_within_spheres_in_the_crystal_μB": {"V": 1.14}}, "ground_state": {"method": "r²SCAN", "program": "dft", "energy_above_hull_meV_per_atom": 59, "magnetic_order": "ferromagnetic", "kind_of_order_is_decided_in_this_method": false}, "notes_on_the_results": {"notes": ["In r²SCAN+U (U = 1 eV on V) the crystal is a metal. Here it's relaxed and cut without the U, which our slabs keep only for closed shells, or for magnets with a clear gap. The slab's d or f electrons may still have settled in other orbitals than the crystal's, which isn't checked directly.", "The remaining notes are on the crystal's structure and ground state.", "The magnetic order is undecided, since the lowest states are too close to rank with confidence."]}, "run_times": {"this_property": ["The learned potential PET-OMat, first guess at the structure, which DFT may not use (16 atoms): 7 s on 4 vCPUs (Intel Xeon).", "The learned potential PET-OMat, screening and relaxations of candidate slabs, 4 runs: from 46 s (at most 96 atoms, 1 face) to 4.6 min (at most 96 atoms, 13 faces) on 16 vCPUs (AMD EPYC), summing to 10 min.", "r²SCAN relaxation in a fixed cell, 4 runs (spin-polarised, cell with vacuum): from 77 s (16 atoms, 100 k-points, 14 steps) to 10 min (96 atoms, 16 k-points, 8 steps) on 16 vCPUs, summing to 17 min.", "r²SCAN single point, 7 runs (spin-polarised): from 36 s (16 atoms, 1,575 k-points) to 3.4 min (64 atoms, 45 k-points, cell with vacuum) on 16 vCPUs (AMD EPYC), summing to 13 min.", "r²SCAN single point (16 atoms, 1,296 k-points, spin-polarised): 3.1 min on 4 vCPUs (Intel Xeon 6975P-C).", "Together these used 11 vCPU-hours.", "These runs were for 4 cuts of its faces together."]}}